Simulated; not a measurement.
{"formula": "AuInSnSe3", "space_group": "Cmcm", "property": "Seebeck coefficient against doping and temperature", "of": {"carriers": "electrons"}, "method": {"name": "Boltzmann equation at a constant relaxation time, on HSE06's bands with spin–orbit coupling, as our own script fitted them to its levels and r²SCAN's", "program": "The DFT code and BoltzTraP2 26.3.1", "known_error": "In our tests on 16 doped crystals with gaps under 1 eV in r²SCAN, it missed 66 measured coefficients by 20 μV/K in the median, and nine in ten by under 70. Our checks add no k-points between the lines that a note describes, so a value can occasionally be off by several times what they show, above all where many bands cross near an edge, as in a supercell."}, "notes": ["The undoped values hang on the gap, and the coefficient above all on the assumption that electrons and holes have the same relaxation time. At 300 K they hold only for a perfect crystal, since a real one's defects can outnumber so few carriers.", "Each mass is that of one parabolic band with as many electrons and the same conductivity or Seebeck coefficient. Those are of the electrons alone, and count the undoped crystal's own among them.", "The values without an axis are for grains of all orientations side by side.", "While one sign of carrier conducts, the coefficient depends on how the relaxation time changes with energy, and not on its length. The second set of values has scattering in proportion to the density of states, which in doped crystals missed measurements by more, nearly always falling short, and sometimes had the wrong sign.", "The highest power factor is sought among the dopings of 10¹⁷ to 10²¹ per cm³ that give the coefficient the carriers' own sign, and leave the Fermi level within 0.5 eV of the gap.", "Doping only moves the Fermi level in the static crystal's bands, which is crude at 10²¹ per cm³. Phonon drag and polarons are left out, and whether the crystal can be so doped or so heated isn't calculated."], "caution": "The crystal's structure or ground state is in some doubt; see the notes after the results.", "structure": {"cell": {"a": 3.977, "b": 14.093, "c": 10.732}, "sites": [["Au", "4c", 0, 0.339, 0.25], ["In", "4a", 0, 0, 0], ["Sn", "4c", 0, 0.6898, 0.25], ["Se", "4c", 0, 0.0508, 0.25], ["Se", "8f", 0, 0.3671, 0.0232]], "relaxed_in": "r²SCAN+rVV10", "starting_structure": "a calculated one from the Open Quantum Materials Database"}, "values": {"net_doping_per_cm3": [1e+18, 1e+19, 1e+20, 1e+21], "seebeck_coefficient_microvolt_per_K": {"300 K": [-474, -281, -118, -34], "600 K": [-555, -380, -196, -70], "900 K": [null, -406, -252, -104]}, "seebeck_coefficient_with_scattering_by_density_of_states_microvolt_per_K": {"300 K": [-414, -221, -68, -4], "600 K": [-472, -309, -129, -9], "900 K": [null, -304, -175, -29]}, "seebeck_coefficient_by_axis_microvolt_per_K": {"a": {"300 K": [-462, -269, -107, -37], "600 K": [-553, -367, -185, -76], "900 K": [-264, -412, -246, -110]}, "b": {"300 K": [-509, -313, -135, -23], "600 K": [-555, -399, -207, -55], "900 K": [null, -384, -252, -87]}, "c": {"300 K": [-469, -276, -116, -39], "600 K": [-558, -381, -199, null], "900 K": [-200, -418, -258, null]}}, "conductivity_over_relaxation_time_1e18_per_ohm_m_s": {"300 K": [0.072, 0.72, 7.0, 48], "600 K": [0.069, 0.67, 6.4, 46], "900 K": [0.22, 0.62, 5.7, 42]}, "conductivity_over_relaxation_time_by_axis_1e18_per_ohm_m_s": {"a": {"300 K": [0.094, 0.93, 8.3, 48], "600 K": [0.08, 0.78, 7.2, 47], "900 K": [0.21, 0.69, 6.2, 45]}, "b": {"300 K": [0.045, 0.47, 5.7, 42], "600 K": [0.055, 0.53, 5.5, 39], "900 K": [0.25, 0.54, 4.8, 35]}, "c": {"300 K": [0.076, 0.76, 7.1, 54], "600 K": [0.071, 0.69, 6.6, 51], "900 K": [0.22, 0.65, 5.9, 47]}}, "undoped_seebeck_coefficient_microvolt_per_K": {"300 K": null, "600 K": null, "900 K": null}, "undoped_seebeck_coefficient_with_scattering_by_density_of_states_microvolt_per_K": {"300 K": 325, "600 K": 193, "900 K": 160}, "undoped_seebeck_coefficient_by_axis_microvolt_per_K": {"a": {"300 K": null, "600 K": null, "900 K": null}, "b": {"300 K": 605, "600 K": 239, "900 K": 147}, "c": {"300 K": null, "600 K": null, "900 K": null}}, "undoped_conductivity_over_relaxation_time_1e18_per_ohm_m_s": {"300 K": 1.4e-05, "600 K": 0.016, "900 K": 0.22}, "undoped_conductivity_over_relaxation_time_by_axis_1e18_per_ohm_m_s": {"a": {"300 K": 1.1e-05, "600 K": 0.014, "900 K": 0.19}, "b": {"300 K": 1.6e-05, "600 K": 0.02, "900 K": 0.26}, "c": {"300 K": 1.4e-05, "600 K": 0.016, "900 K": 0.2}}, "undoped_carriers_of_each_sign_per_cm3": {"300 K": 88000000000000.0, "600 K": 1.2e+17, "900 K": 1.8e+18}, "fermi_level_above_the_conduction_band_bottom_eV": {"300 K": [-0.07, -0.01, 0.08, 0.31], "600 K": [-0.21, -0.09, 0.05, 0.29], "900 K": [-0.31, -0.19, 0.0, 0.27]}, "conductivity_mass_in_electron_masses": {"300 K": [0.39, 0.39, 0.4, 0.58], "600 K": [0.42, 0.42, 0.44, 0.62], "900 K": [0.48, 0.48, 0.5, 0.67]}, "seebeck_mass_in_electron_masses": {"300 K": [0.86, 0.87, 0.95, 1.1], "600 K": [0.96, 0.96, 1.0, 1.2], "900 K": [null, 1.0, 1.1, 1.3]}, "highest_power_factor_over_relaxation_time_1e10_W_per_m_K2_s": {"300 K": 9.7, "600 K": 27, "900 K": null}, "doping_at_that_power_factor_per_cm3": {"300 K": 1e+20, "600 K": 3e+20, "900 K": null}, "seebeck_coefficient_at_that_power_factor_microvolt_per_K": {"300 K": -113, "600 K": -134, "900 K": null}, "gap_of_these_bands_eV": 0.63}, "ground_state": {"method": "r²SCAN+rVV10", "program": "dft", "energy_above_hull_meV_per_atom": 29, "magnetic_order": "none"}, "notes_on_the_results": {"notes": ["The bands are r²SCAN's, corrected by a fit to HSE06's own levels at 36 k-points. Near the edges the fit misses a point that is left out of it by about 5 meV, on average.", "The bands have a gap of 0.63 eV, against a gap of 0.35 eV in r²SCAN with spin–orbit coupling. HSE06 was made self-consistent on a thin k-mesh, which can widen a narrow gap by about 0.05 eV.", "Within 0.3 eV of their bottom, the conduction bands have minima at a point near k = (0.3, 0.99, 0) (2 valleys) and at Γ (one valley, 0.03 eV higher). Here k is in the reciprocal axes of the conventional cell. Valleys with a barrier of under 15 meV between them count as one. Where two bands cross, the interpolation can make the crossing look like a valley.", "The sums count the calculated bands' states within 1.2 eV of the band edges, with BoltzTraP2's limit on the Fermi function's argument (fd._FD_XMAX) set to 60. For the second set, our script finds the mean squared velocity at each energy in bins of 0.005 meV, on up to eight randomly shifted k-meshes.", "BoltzTraP2 interpolated the bands from 925 k-points that symmetry leaves distinct, and misses further points near the edges by about 1 meV. The crystal's lattice planes lie up to 10.7 Å apart, so each k-point near a band edge was put on a line of 12 across the zone, at right angles to those planes. As a check, the sums were repeated with lines of half as many, and with a Fourier series that is smoother from one line to the next, each time with other random shifts. That changes the given tables of Seebeck coefficients and conductivities by 5% or less, with a coefficient's size taken as at least 86 μV/K and at most 500. Any that it changes by over 5%, or doesn't give, is null, as is an axis's coefficient wherever its conductivity is. So is any mass or power factor that rests on one, or itself changes by over 10%, or whose best doping isn't settled.", "The undoped crystal's own electrons and holes change the coefficient by 10 μV/K or more up to 10¹⁸ per cm³ at 600 K and up to 10¹⁹ at 900 K, and the second set's often at heavier doping and lower temperature too. Those values hang on the gap, and on giving electrons and holes the same relaxation time.", "The remaining notes are on the crystal's structure and ground state.", "In r²SCAN+rVV10, a gap as narrow as this crystal's is often half the real one, or less."]}, "run_times": {"this_property": ["r²SCAN single point, 2 runs (12 atoms): 16 s (48 k-points) and 24 s (144 k-points) on 4 vCPUs (AMD EPYC).", "r²SCAN single point with band energies (12 atoms, 96 k-points, bands at 100 k-points): 13 s on 16 vCPUs (AMD EPYC).", "r²SCAN single point with band energies, 2 runs (12 atoms, 96 k-points): 25 s (bands at 18 k-points) and 29 s (bands at 23 k-points) on 4 vCPUs (AMD EPYC).", "r²SCAN+SOC single point with band energies, 10 runs (12 atoms, 80 k-points): from 19 s (bands at 4 k-points) to 1.7 min (bands at 67 k-points) on 16 vCPUs (Intel Xeon), summing to 8.5 min.", "Gaussian-process model of a hybrid's correction to the bands, 3 runs: 1 to 2 s each on 4 vCPUs (AMD EPYC), summing to 5 s.", "HSE06+SOC single point with band energies, 3 runs (12 atoms, 12 k-points, light settings): from 1.8 min (bands at 9 k-points) to 2.3 min (bands at 12 k-points) on 32 vCPUs (Intel Xeon), summing to 6.0 min.", "r²SCAN+SOC single point with band energies, 8 runs (12 atoms, 80 k-points): from 49 s to 97 s (both of those: bands at 73 k-points) on 16 vCPUs (Intel Xeon), summing to 11 min.", "BoltzTraP2, band interpolation and Boltzmann transport, 3 runs (12 atoms, 8 bands): from 19 s to 40 s (both of those: 925 irreducible k-points) on 4 vCPUs (AMD EPYC), summing to 92 s.", "BoltzTraP2, band interpolation and search for valleys (12 atoms, 8 bands, 345 irreducible k-points): 12 s on 4 vCPUs (AMD EPYC).", "Together these used 8.6 vCPU-hours."]}}